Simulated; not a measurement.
{"material": "amorphous Hf₅₄Al₂₃Sr₂₃ oxynitride with 50% N", "nominal_atomic_percent": {"Al": 9.9, "Hf": 23.24, "N": 28.49, "O": 28.49, "Sr": 9.9}, "how_its_cells_were_made": "The learned potential PET-MAD-S 1.6 cooled 6 melts of about 101 atoms (starting temperature 4400 to 4500 K) at 98 to 99 K/ps, with its pressure corrected to DFT's, to 45% of their starting temperature, and then to 300 K in a few ps. VASP, in r²SCAN+rVV10 without spin, then relaxed each glass's atoms and volume at 0 K. Springs kept the hot anions from pairing. So fast a quench leaves more disorder than a real glass has, and the composition may really crystallise or unmix.", "cells": 6, "density": {"method": "The volume that VASP's r²SCAN+rVV10 gave after the learned potential's quench.", "known_error": "It was 4% from the measured density (root mean square) in 45 oxide glasses and dense films.", "g_per_cm3": 7.13}, "thermal_conductivity": {"method": "Calculated by the harmonic theory of Allen and Feldman, in r²SCAN+rVV10 without spin, by our plane-wave PAW DFT code. That relaxed each cell's atoms again at its volume, to 0.003 eV/Å, and found its force constants by perturbation theory, at 500 eV and Γ. They were interpolated to 4×4×4 wavevectors, with the long-ranged forces of the Born charges. A mode's diffusivity sums its couplings to the others by the heat flux, and we gave that sum's delta function a Gaussian's standard deviation of 1.1 to 1.2 meV, which is four spacings of the lower half of the modes. The modes have Bose–Einstein statistics, and the structure is frozen at every temperature. Anharmonicity, the long free paths of sound waves, any electrons' heat and a film's interfaces are left out.", "known_error": "It usually reads low, and it failed its check on films. For about 55 bulk oxide glasses at room temperature, it gave a median 0.8 of the measured value, and 0.65 to 1.1 for eight in ten. About a quarter of those were measured as diffusivities, which we multiplied by our own heat capacities. For 19 oxide and nitride films the median was 0.8 too, but that range was 0.5 to 1.6, and it predicted the changes between one laboratory's films no better than assuming none. In–Zn and In–Ga–Zn oxides read 0.45 to 0.75, and no oxide of Hf or Zr could be checked. Other temperatures are nearly unchecked, and the cold values can be much lower still, as Si₃N₄'s was at 100 K.", "numerical_tests": "In tests on three to fourteen oxide cells each, other k-points, a higher cutoff or HSE06 moved the value at 300 K by under 2%. Twice the atoms moved Al₂O₃'s by 2%, and SiO₂'s by −1 ± 8%. VASP's force constants, with our own sum, agreed within 3% in two cells.", "cautions": ["Some of these results are doubtful; see the notes after them."], "at_300_k_w_per_m_k": 0.64, "its_standard_error_over_the_cells": 0.009, "by_cell_at_300_k_w_per_m_k": {"1": 0.609, "2": 0.634, "3": 0.646, "4": 0.633, "5": 0.646, "6": 0.674}, "thermal_diffusivity_at_300_k_mm2_per_s": 0.294, "by_temperature_w_per_m_k": {"100 K": 0.344, "150 K": 0.451, "200 K": 0.533, "250 K": 0.595, "300 K": 0.64, "400 K": 0.699, "500 K": 0.733, "600 K": 0.753}, "notes_on_the_results": {"cautions": ["In cell 6, the Bragg reflections are near or over our limit for a glass, so there may be some crystalline order."]}}, "minimum_thermal_conductivity": {"method": "Cahill and Pohl's formula, for comparison, with the speeds of sound from Voigt's averages of VASP's r²SCAN+rVV10 elastic constants. For those a learned potential proposed how the ions follow a strain.", "known_error": "For about 75 oxides and nitrides, the value at 300 K was a median 1.0 times the measured one, and 0.7 to 1.6 for eight in ten. Such cells' Young's moduli average about a fifth under the measured ones, so the speeds are probably a tenth low.", "longitudinal_and_transverse_speeds_km_per_s": [4.79, 2.52], "at_300_k_w_per_m_k": 0.85, "at_high_temperature_w_per_m_k": 0.93}, "thermodynamics": {"method": "Our harmonic sums over the same r²SCAN+rVV10 modes of our DFT code, at constant volume.", "known_error": "They weren't checked against measurements. They leave out anharmonicity, expansion, the glass transition and the configurational entropy.", "heat_capacity_j_per_g_k": {"100 K": 0.135, "150 K": 0.195, "200 K": 0.242, "250 K": 0.278, "300 K": 0.305, "400 K": 0.341, "500 K": 0.361, "600 K": 0.374}, "vibrational_entropy_at_300_k_j_per_k_and_mole_of_atoms": 20.8, "zero_point_energy_mev_per_atom": 68.7}, "vibrations": {"method": "Our sums over the same harmonic r²SCAN+rVV10 modes and Allen–Feldman diffusivities of our DFT code, with the cells pooled. A participation ratio is 1 where all atoms share a mode's energy equally.", "known_error": "They weren't checked against measurements. In four cells of various glasses, VASP's wavenumbers agreed within about 5 cm⁻¹ (root mean square). So small a cell describes the lowest band poorly, and overstates a localised mode's participation ratio.", "columns": ["per cent of the modes", "their mean diffusivity in mm²/s", "per cent of the conductivity at 300 K", "their mean participation ratio at Γ", "per cent of the infrared intensity at Γ, by the Born charges of every cell"], "by_wavenumber_per_cm": {"0 to 100": [11.7, 0.509, 26.6, 0.23, 1.2], "100 to 200": [20.5, 0.314, 28.0, 0.26, 3.7], "200 to 300": [12.8, 0.201, 10.4, 0.3, 9.4], "300 to 400": [12.5, 0.236, 10.6, 0.28, 17.3], "400 to 500": [12.4, 0.24, 9.3, 0.27, 19.4], "500 to 600": [10.9, 0.246, 7.1, 0.25, 23.5], "600 to 700": [8.3, 0.264, 4.7, 0.22, 12.9], "700 to 800": [6.6, 0.232, 2.7, 0.18, 7.3], "800 to 900": [3.6, 0.137, 0.7, 0.09, 4.2], "900 to 1000": [0.6, 0.033, 0.0, 0.02, 1.0], "1000 to 1100": [0.1, 0.018, 0.0, 0.01, 0.1]}}, "dielectric_response": {"method": "Perturbation theory in r²SCAN+rVV10 by our DFT code, on a shifted 2×2×2 mesh, with the ions' part from the harmonic modes at Γ. One soft mode can dominate that part in a cell, so these are medians over every cell.", "known_error": "These weren't themselves checked against measurements. In 356 oxide cells both constants were a median 2% above those of a method in VASP, whose static constant erred by about 25% against measured oxides. That one was 1.6 to 1.8 times too high for five of nine films with much La or Zr, and only 0.4 to 0.6 of the four highest measured constants, those of Nb₂O₅, SrTa₂O₆, LaLuO₃ and a bismuth borate.", "electronic_dielectric_constant": 4.76, "static_dielectric_constant": 18.2, "mean_born_charges_e": {"Al": 2.73, "Hf": 4.24, "N": -2.92, "O": -2.39, "Sr": 2.62}}, "run_times": ["r²SCAN+rVV10 relaxation, perturbation theory with a field and Allen–Feldman sums in our DFT code, 6 runs (98 to 104 atoms): 754 to 954 s each on 16 vCPUs (AMD EPYC)."]}